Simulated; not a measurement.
{"property": "XPS core-level shifts at a defect", "host": "orthorhombic Si₂N₂O", "formula": "Si2N2O", "space_group": "Cmc2_1", "defect": "N on a site of O next to N on a site of O", "symbol": "N_O–N_O(+2)", "charge": 2, "series": ["Core-level shifts of the host's atoms around native defects in orthorhombic Si₂N₂O"], "method": "Every value is calculated by DFT, and not measured, in the plane-wave PAW program VASP 6.6.1. The cell has 160 sites, on a lattice from r²SCAN in our DFT code, with one mean-value k-point, a cutoff of 410 eV and the PAW files N, O and Si_GW. The start is the lowest state of this charge in an earlier search of many sites, shapes and spins, in r²SCAN and HSE06. Its relaxation is in the meta-GGA r²SCAN, as a closed shell. That state's bonds, charges and core levels are used to choose at most three atoms, within 5.5 Å of the defect. On that structure, r²SCAN, the screened hybrid HSE06 and the GGA PBEsol give each one's binding energy as the difference of two total energies (ΔSCF), without and with a whole core hole. Its electron leaves the cell, the valence electrons relax, and the atoms and the other core electrons are held. The hole has no spin, and there is no spin–orbit coupling. Such an energy holds a constant of the PAW file, so only its shift is given, from a reference in the same supercell. Our own code aligns each cell with the perfect one by its far atoms' core levels, and takes out the potential of a charged defect's images, as Kumagai and Oba's point charges (Phys. Rev. B 89, 195205) in the crystal's calculated static permittivity. Bader charges are from critic2, with the smooth valence density summed in the whole density's basins, so they can differ from all-electron ones. The warm-ups start from neutral atoms' density, which in a charged cell draws a harmless warning from VASP's mixer (BRMIX).", "definitions": "A positive shift is to a higher binding energy. It's that between two peaks of one sample, with one Fermi level, in the limit of few defects. A defect that moves the Fermi level also moves all the peaks together, which isn't counted. A charged defect's own potential is counted, with no screening by free carriers or by a nearby defect of the other sign. The initial-state part is from the Kohn–Sham core level in the ground state, and the screening part is the rest, which is negative where the electrons screen the hole better than at the reference. The final state is the one that an SCF with a closed shell reached, and there are no satellites, widths or intensities. Few atoms lie beside a dilute defect, so a shift doesn't show that its peak could be seen. A small v is a vacancy.", "lab_check": "This method missed its lab check, whose mark was a mean miss of 25%. On 36 shifts of a host's atom with one or two known bonds changed, r²SCAN's mean miss was 0.63 eV, or 56% of the measured shifts' mean size (59% in HSE06 and 52% in PBEsol). Of the 34 that were measured at 0.3 eV or more, it gave 33 the right sign and 1 almost no shift, but it gave the smaller shift of Si–H in silicon the wrong sign. All are lines of O, C, Si, Ge or As, so no metal's line was checked, and none was measured at a lone defect in a bulk crystal. They are of the same bond at a surface, at an interface or in a film, where its strain, screening and charge differ. Our shift was too large in 13 of the 14 where our defect was charged (mostly O–H), and too small in 15 of the 22 where it was neutral. On 6 shifts between two forms of a guest, mostly in heavily doped or implanted samples, r²SCAN's mean miss was 2.55 eV (89%), with every sign right. Most of that miss is from two shifts in SiO₂ between forms of opposite charge, which it made about 2.5 times too large.", "known_error": "In our tests in r²SCAN, a cell about twice as large moved 35 shifts at 16 charged defects by a mean 0.02 eV (1.5% of their mean size) and at most 0.08, and 12 shifts at 6 neutral ones by a mean 0.04 eV (6%) and at most 0.15, at a deep defect in silicon. A cutoff of 600 eV with harder PAW files for the light elements moved 20 shifts by a mean 0.01 eV (0.7%). Like atoms' core levels in the perfect cells differ by up to 0.04 eV, and mostly by under 0.01, so a shift of under 0.1 eV means little. Searching 61 defects again, with three times the random moves, found a lower state at 7 of their 183 stable charges (4%).", "notes": ["In our tests on a few gas molecules, the frozen core of this PAW file for Si made Si 2p shifts about 10% larger than all-electron ΔSCF's in PySCF with bonds to F or Cl, and about 20% with bonds to O."], "lines": [{"line": "N 1s", "atom": "N1", "which": "part of the defect itself, on no site of N's own or sharing one", "neighbours_in_r²SCAN": "1 N at 1.27 Å and 2 Si at 1.95 Å", "Bader_charge_in_r²SCAN_e": -0.84, "against": "the line of N in the perfect crystal", "no_value": {"r²SCAN": "With the core hole, the far atoms feel about half of the usual charge or less, by a rough test of ours. So unless a filled defect level is only polarised, the valence band may have given the defect much of an electron, leaving a hole spread over the cell, whose energy this cell can't give."}}, {"line": "Si 2p", "atom": "Si4", "which": "the Si whose bonds the defect changes most, or one of several such, which is on or near a site of its own, 1.9 Å from the nearest part of the defect", "neighbours_in_r²SCAN": "4 N at 1.68 to 1.95 Å", "Bader_charge_in_r²SCAN_e": 3.05, "against": "the line of Si in the perfect crystal", "note": "With the hole the lowest empty level lies only 0.17 eV in r²SCAN and 0.13 eV in PBEsol above the highest filled one, at this k-point, and the far atoms feel only part of the charge that they do of a hole in the perfect crystal (71% in r²SCAN and 67% in PBEsol). So some charge may have fallen towards that hole, or another final state may lie close by, and this shift is less sure.", "shift_eV": {"r²SCAN": 1.46, "HSE06": 1.65, "PBEsol": 1.4}, "agreement_between_methods": "The three methods agree on the sign. They span 0.25 eV, or 17% of their mean size.", "parts_in_r²SCAN_eV": {"initial_state": 1.76, "screening": -0.3}, "alignment_and_images_included_in_r²SCAN_eV": 1.08, "reference_sites_in_r²SCAN": [{"neighbours": "1 O at 1.63 Å and 3 N at 1.72 to 1.73 Å", "Bader_charge_e": 3.13}]}, {"line": "O 1s", "atom": "O17", "which": "of the O at and around the defect, the one with the largest initial-state shift, which is on or near a site of its own, 3.3 Å from the nearest part of the defect", "neighbours_in_r²SCAN": "2 Si at 1.63 Å", "Bader_charge_in_r²SCAN_e": -1.63, "against": "the line of O in the perfect crystal", "shift_eV": {"r²SCAN": 1.14, "HSE06": 1.19, "PBEsol": 1.12}, "agreement_between_methods": "The three methods agree on the sign. They span 0.07 eV, or 6% of their mean size.", "parts_in_r²SCAN_eV": {"initial_state": 1.2, "screening": -0.06}, "alignment_and_images_included_in_r²SCAN_eV": 1.02, "reference_sites_in_r²SCAN": [{"neighbours": "2 Si at 1.63 Å", "Bader_charge_e": -1.64}]}], "structure_in_r²SCAN": {"shape": "One N lies between the sites, with 1 N at 1.27 Å and 2 Si at 1.95 Å. One N lies 0.91 Å from a 2-fold site of O, with 1 N at 1.27 Å and 2 Si at 1.94 Å. A 2-fold site of O is empty, 1.22 Å from the N and 2.49 Å from the N. Those two atoms are 1.27 Å apart.", "largest_force_eV_per_Å": 0.02, "triplet_above_the_closed_shell_at_this_structure_and_k_point_eV": 1.21, "nearest_and_most_shifted_atoms": {"columns": "atom, x, y and z (Å from the defect's middle), Bader charge (e), and initial-state shift (eV; N 1s, O 1s and Si 2p) from its own site in the perfect crystal, or for one of the defect's own atoms from its reference", "rows": ["N1 -0.001 -0.014 0.034 -0.84 +5.74", "N2 -0.001 -0.766 -0.995 -0.90 +5.57", "Si3 1.815 0.354 0.639 +3.05 +1.74", "Si4 -1.819 0.359 0.639 +3.05 +1.76", "Si5 -1.770 -1.129 -1.698 +3.05 +1.70", "Si6 1.773 -1.135 -1.696 +3.05 +1.69", "N7 2.331 0.273 -0.955 -2.30 +1.29", "N8 -2.336 0.275 -0.957 -2.30 +1.31", "N9 2.331 1.710 1.482 -2.29 +1.76", "N10 -2.345 1.709 1.485 -2.29 +1.76", "N11 -1.994 -1.084 1.498 -2.27 +1.60", "N12 2.011 -1.087 1.496 -2.27 +1.60", "N13 -2.391 -2.498 -0.931 -2.28 +1.66", "N14 2.394 -2.503 -0.931 -2.28 +1.64", "N15 -1.873 -1.076 -3.378 -2.29 +1.62", "N16 1.888 -1.087 -3.375 -2.28 +1.63", "O17 0.002 0.795 -3.850 -1.63 +1.20"]}, "primitive_cell_Å": ["0.0000 0.0000 4.8559", "4.4423 2.7505 0.0000", "-4.4423 2.7505 0.0000"], "supercell_matrix": [[-2, 2, 1], [-2, -2, -1], [0, -2, 1]], "nearest_image_Å": 13.5}, "run_times": ["r²SCAN relaxation in VASP, with core levels and a triplet's single point (160 atoms): 793 s on 16 vCPUs (AMD EPYC).", "r²SCAN relaxation of the perfect cell in VASP, with core levels (160 atoms): 292 s on 16 vCPUs (AMD EPYC).", "r²SCAN single point in VASP, and its Bader charges in critic2, 2 runs (160 atoms): 199 to 393 s each on 16 vCPUs (AMD EPYC).", "r²SCAN single points without a core hole and with each, in VASP, from a semilocal warm-up, 4 runs (160 atoms): 330 to 2,034 s each on 16 vCPUs (AMD EPYC).", "HSE06 single point without a core hole, in VASP, from a semilocal warm-up, 2 runs (160 atoms): 838 to 1,036 s each on 16 vCPUs (AMD EPYC).", "HSE06 single point with a core hole, in VASP, from a semilocal warm-up, 4 runs (160 atoms): 564 to 1,294 s each on 16 vCPUs (AMD EPYC, Intel Xeon).", "PBEsol single points without a core hole and with each, in VASP, from a semilocal warm-up, 3 runs (160 atoms): 157 to 413 s each on 16 vCPUs (AMD EPYC, Intel Xeon).", "PBEsol single point without a core hole, in VASP, from a semilocal warm-up (160 atoms): 70 s on 16 vCPUs (AMD EPYC)."]}